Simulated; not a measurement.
{"formula": "V4O7", "space_group": "P-1", "property": "surface energy and work function", "of": {"face": "(0 0 1)", "termination": "O, with VO at 0.15 Å beneath it as cut"}, "method": {"name": "r²SCAN on a slab", "program": "dft", "known_error": "In our r²SCAN tests on four faces of Fe and Ni, work functions were 0.25 to 1.0 eV too low, and Fe's mean surface energy matched measurement; other magnets' are untested."}, "notes": ["The slab was started in the crystal's magnetic order, and no other was tried at the face.", "The surface stress is rough: in our test on one face of a metal, it went from 0.8 to 1.9 N/m with the mesh and the thickness.", "The moments are sizes, for each element's outermost atoms, however deep those lie. Each is within a sphere whose radius is about 0.4 of its atom's shortest bond, so a change in that bond at the face changes the value by that alone.", "The cut breaks 16.5 V–O (1.97 to 2.05 Å) bonds per nm², for the two new faces together.", "The slab's atoms weren't shaken in DFT, so any distortion that orders the orbitals at the face may have been missed. In our tests with a U on six faces whose ions have a choice of orbitals, shaking lowered two surface energies, by 12 and 23%.", "The slab is bare and stoichiometric. A learned potential (PET-OMat) chose its cut and starting positions, from which r²SCAN relaxed it. A reconstruction may have been missed, and no other thickness was tried.", "The remaining notes are on the crystal's structure and ground state.", "Without a U, r²SCAN can turn an insulating oxide or halide with moments into a metal.", "r²SCAN can give a metal moments that are too large, or that the real one lacks, and can choose the wrong order."], "caution": "Some of these results are doubtful; see the notes after them.", "values": {"surface_energy_J_per_m2": 1.12, "work_function_eV": 4.32, "tensile_surface_stress_averaged_over_directions_N_per_m": 1.0, "outer_atoms_move_out_from_slab_middle_A": {"O": -0.04}, "moment_within_spheres_of_topmost_atoms_μB": {"V": 1.26}, "their_moment_within_spheres_in_the_crystal_μB": {"V": 1.29}}, "structure": {"cell": {"a": 5.543, "b": 6.769, "c": 6.972, "alpha": 64.39, "beta": 70.29, "gamma": 75.18}, "sites": [["V", "2i", 0.191, 0.0973, 0.2554], ["V", "2i", 0.1852, 0.0934, 0.7586], ["V", "2i", 0.2816, 0.6263, 0.5871], ["V", "2i", 0.2856, 0.6232, 0.0848], ["O", "2i", 0.0247, 0.1719, 0.0203], ["O", "2i", 0.083, 0.3872, 0.2572], ["O", "2i", 0.1736, 0.776, 0.2975], ["O", "2i", 0.204, 0.9459, 0.5649], ["O", "2i", 0.3534, 0.3322, 0.5921], ["O", "2i", 0.402, 0.5329, 0.8384], ["O", "2i", 0.4748, 0.8958, 0.8619]], "relaxed_in": "r²SCAN", "starting_structure": "a measured one from the Crystallography Open Database", "slab": {"atoms": 44, "thickness_A": 12.1, "surface_cell": {"a": 5.54, "b": 6.77, "gamma": 75.2}}}, "ground_state": {"method": "r²SCAN", "program": "dft", "energy_above_hull_meV_per_atom": 0, "magnetic_order": "ferromagnetic"}, "notes_on_the_results": {"notes": ["In r²SCAN+U (U = 1 eV on V) the crystal has a gap of 0.28 eV. Here it's relaxed and cut without the U, which our slabs keep only for closed shells, or for magnets with a clear gap. The slab's d or f electrons may still have settled in other orbitals than the crystal's, which isn't checked directly.", "Another cut of this face gives 1.3 J/m².", "The remaining notes are on the crystal's structure and ground state.", "Learned potentials relaxed some other structures of this formula and put them higher, and DFT didn't calculate them, so one may still be lower."]}, "run_times": {"this_property": ["The learned potential PET-OMat, first guess at the structure, which DFT may not use (22 atoms): 14 s on 4 vCPUs (Intel Xeon).", "The learned potential PET-OMat, screening and relaxations of candidate slabs, 6 runs: from 9 s (at most 96 atoms) to 6.4 min (at most 96 atoms, 13 faces) on 16 vCPUs, summing to 16 min.", "r²SCAN relaxation in a fixed cell, 2 runs (44 atoms, 42 k-points, spin-polarised, cell with vacuum): 28 min (9 steps) and 50 min (17 steps) on 16 vCPUs.", "r²SCAN relaxation in a fixed cell, 3 runs (154 atoms, spin-polarised, cell with vacuum): from 99 min (15 k-points, 9 steps) to 3.9 h (12 k-points, 21 steps) on 32 vCPUs (AMD EPYC), summing to 7.5 h.", "r²SCAN single point, 5 runs (spin-polarised): from 7.4 min (22 atoms, 880 k-points) to 12 min (22 atoms, 1,000 k-points) on 16 vCPUs, summing to 46 min.", "r²SCAN single point, 3 runs (154 atoms, spin-polarised, cell with vacuum): from 38 min to 2.1 h (both of those: 25 k-points) on 32 vCPUs, summing to 3.6 h.", "Together these used 393 vCPU-hours.", "These runs were for 5 cuts of its faces together."]}}